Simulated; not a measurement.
{"formula": "Cs2Ag2TiS4", "space_group": "P4_2/mcm", "property": "relaxed structure and ground state", "method": {"name": "r²SCANh", "program": "dft", "in_general": "The crystal is relaxed with density functional theory in a plane-wave PAW code, using r²SCANh, a hybrid of r²SCAN with a tenth of exact exchange, with spin. DFT starts from a learned potential's guess (PET-MAD or PET-OMat) where that lies near the starting structure, and from the starting structure too where the guess goes far. A few collinear magnetic orders are tried wherever a moment survives, and the relaxation keeps the starting symmetry unless such an order lowers it. All this is at 0 K, for perfectly ordered crystals, without zero-point energy, spin–orbit coupling, a Hubbard U or long-range dispersion forces. Here r²SCAN relaxes each crystal first and searches its magnetic orders. r²SCANh then relaxes it again on a coarser k-mesh, and its energy is corrected to the usual mesh by the change that r²SCAN shows between the two. That leaves an error of about 2 meV per atom in an insulator, and up to 20 in a metal. Where both functionals give a crystal no moments and a gap of over 0.15 eV, and r²SCAN shows that the coarser mesh displaces its structure, that is corrected in the same way."}, "values": {"volume_Å3_per_atom": 28.19, "density_g_per_cm3": 4.3, "band_gap_eV": 2.41, "least_direct_gap_eV": 2.81, "magnetic_order": "none"}, "structure": {"cell": {"a": 6.069, "c": 13.775}, "sites": [["Cs", "4i", 0.2692, 0.2692, 0], ["Ag", "4e", 0, 0.5, 0.25], ["Ti", "2b", 0, 0, 0.25], ["S", "8o", 0.2132, 0.2132, 0.3494]], "relaxed_in": "r²SCANh", "starting_structure": "a measured one from the Crystallography Open Database", "before_relaxation": {"space_group": "P4_2/mcm", "cell": {"a": 6.024, "c": 13.566}, "sites": [["Cs", "4i", 0.2714, 0.2714, 0], ["Ag", "4e", 0, 0.5, 0.25], ["Ti", "2b", 0, 0, 0.25], ["S", "8o", 0.2148, 0.2148, 0.3519]]}}, "measured": ["Measured at 153 K: a = 6.024 Å and c = 13.566 Å (Huang and Ibers, Inorganic Chemistry, 2001; COD 4319682). The relaxed volume is 3.1% larger. In the measured cell, the relaxed fractional coordinates put every atom within 0.04 Å of its measured place."], "notes_on_the_results": {"notes": ["Relaxed Cs₂Ag₂TiS₄: space group P4_2/mcm, 18 atoms in the primitive cell, 28.19 Å³ per atom, 4.30 g/cm³", "Neighbours: Cs has 8 S (4 at 3.60 and 4 at 3.78 Å) [CsS₈ cube]. Ag has 4 S at 2.57 Å and 2 Ti at 3.03 Å [AgS₄ tetrahedron, angles 95 to 119°]. Ti has 4 S at 2.29 Å and 4 Ag at 3.03 Å [TiS₄ tetrahedron]. S has 1 Ti at 2.29 Å, 2 Ag at 2.57 Å and 4 Cs (2 at 3.60 and 2 at 3.78 Å). The shortest Cs–Cs distance is 3.96 Å.", "Formation energy: −1.225 eV per atom, from bcc Cs (space group Im-3m), fcc Ag (space group Fm-3m), hcp Ti (space group P6_3/mmc) and orthorhombic S₈ (space group Fddd).", "Magnetism: no moments.", "r²SCAN had relaxed the crystal to 28.13 Å³ per atom.", "Band gap (r²SCANh): 2.41 eV, indirect, from M to Γ. The least direct gap is 2.81 eV, at M. On this structure r²SCAN's gap is 1.83 eV, and its least direct gap is 2.13 eV."]}, "run_times": {"this_calculation": ["r²SCAN single point, 4 runs (18 atoms): from 7 s (18 k-points) to 14 s (18 k-points, spin-polarised) on 4 vCPUs (AMD EPYC), summing to 45 s.", "r²SCAN relaxation (18 atoms, 18 k-points, 4 steps): 10 s on 4 vCPUs (AMD EPYC).", "r²SCANh relaxation (18 atoms, 18 k-points, 3 steps): 41 s on 16 vCPUs (AMD EPYC).", "r²SCAN single point with band energies (18 atoms, 16 k-points, bands at 30 k-points): 12 s on 16 vCPUs (Intel Xeon).", "r²SCAN single point with band energies (18 atoms, 16 k-points, bands at 11 k-points): 7 s on 4 vCPUs (AMD EPYC).", "r²SCANh single point with band energies (18 atoms, 16 k-points, bands at 1 k-point): 26 s on 16 vCPUs (Intel Xeon).", "Together these used 25 vCPU-minutes."]}}